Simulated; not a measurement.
{"formula": "RhSb3", "space_group": "Im-3", "property": "relaxed structure and ground state", "method": {"name": "PBEsol", "program": "dft", "in_general": "The crystal is relaxed with density functional theory in a plane-wave PAW code, using PBEsol, a GGA functional, with spin. DFT starts from a learned potential's guess (PET-MAD or PET-OMat) where that lies near the starting structure, and from the starting structure too where the guess goes far. A few collinear magnetic orders are tried wherever a moment survives, and the relaxation keeps the starting symmetry unless such an order lowers it. All this is at 0 K, for perfectly ordered crystals, without zero-point energy, spin–orbit coupling, a Hubbard U or long-range dispersion forces."}, "structure": {"cell": {"a": 9.247}, "sites": [["Rh", "8c", 0.25, 0.25, 0.25], ["Sb", "24g", 0, 0.1551, 0.3396]], "relaxed_in": "PBEsol", "starting_structure": "a measured one from the Crystallography Open Database", "before_relaxation": {"space_group": "Im-3", "cell": {"a": 9.232}, "sites": [["Rh", "8c", 0.25, 0.25, 0.25], ["Sb", "24g", 0, 0.1517, 0.342]]}}, "values": {"volume_Å3_per_atom": 24.71, "density_g_per_cm3": 7.87, "formation_energy_eV_per_atom": -0.406, "band_gap_eV": 0.0, "magnetic_order": "none"}, "measured": ["Measured at an unlisted temperature: a = 9.232 Å (Acta Chemica Scandinavica A 28, 99, 1974; COD 9015265). The relaxed volume is 0.5% larger. In the measured cell, the relaxed fractional coordinates put every atom within 0.04 Å of its measured place."], "notes_on_the_results": {"notes": ["Relaxed RhSb₃: space group Im-3, 16 atoms in the primitive cell, 24.71 Å³ per atom, 7.87 g/cm³", "Neighbours: Rh has 6 Sb at 2.61 Å [octahedron, angles 85 to 95°]. Sb has 2 Rh at 2.61 Å and 2 Sb at 2.87 and 2.97 Å.", "Formation energy: −0.406 eV per atom, from fcc Rh (space group Fm-3m) and rhombohedral Sb (space group R-3m).", "Magnetism: no moments survive from a start with parallel spins.", "Band gap (PBEsol): none, or under 0.05 eV, as the valence and conduction bands touch or nearly do. The density of states at the Fermi level, averaged over about 0.1 eV, is under 0.02 per eV per atom."]}, "run_times": {"this_calculation": ["PBEsol single point, 4 runs (16 atoms): from 6 s (5×5×5 k-mesh, light settings) to 24 s (6×6×6 k-mesh) on 4 vCPUs, summing to 69 s.", "PBEsol relaxation (16 atoms, 5×5×5 k-mesh, 5 steps): 12 s on 16 vCPUs (AMD EPYC).", "PBEsol single point with band energies, 2 runs (16 atoms, 5×5×5 k-mesh): 20 s (bands at 2 k-points) and 55 s (bands at 35 k-points) on 4 vCPUs (Intel Xeon).", "PBEsol single point with band energies (16 atoms, 5×5×5 k-mesh, bands at 133 k-points): 15 s on 16 vCPUs (AMD EPYC).", "Together these used 17 vCPU-minutes."]}}